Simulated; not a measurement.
{"formula": "AcRh2O6", "space_group": "P-31m", "property": "refractive index and optical absorption", "method": {"name": "r²SCAN by independent particles, moved to HSE06's gap, without excitons, local fields, phonons or spin–orbit coupling", "program": "dft", "known_error": "We have no test on magnets, and in our tests on 54 other crystals with direct gaps over 1.2 eV, it missed the refractive index measured below the gap by 3% on average."}, "notes": ["Spin–orbit coupling, which is left out, may change the gap and this spectrum.", "The onsets share the error of HSE06's gap. In our one test on a magnet of a 4d or 5d metal HSE06's gap was about 2 eV wider than the measured one, and in 44 magnetic insulators of 3d metals it missed by 0.7 eV on average.", "The remaining notes are on the crystal's structure and ground state.", "The magnetic orders were compared without spin–orbit coupling, which is strong on Rh, and can change which is lowest.", "r²SCAN can choose the wrong magnetic order, or give one to a crystal that really has none."], "caution": "Some of these results are doubtful; see the notes after them.", "values": {"refractive_index_at_long_wavelengths": 4.72, "electronic_permittivity": 22.3, "refractive_index_at_589_nm": 2.01, "refractive_index_at_589_nm_by_polarisation": {"across c": 1.76, "along c": 2.42}, "birefringence_at_long_wavelengths": 2.074, "birefringence_at_589_nm": 0.659, "abbe_number": null, "onset_of_direct_absorption_at_1_per_μm_eV": 0.52, "onset_above_band_gap_eV": 0.05, "onset_of_direct_absorption_at_10_per_μm_eV": 0.52, "direct_absorption_at_589_nm_per_μm": 4.5, "efficiency_of_an_ideal_solar_cell_0.5_μm_thick_by_direct_absorption_percent": 13.1}, "structure": {"cell": {"a": 5.217, "c": 5.321}, "sites": [["Rh", "2c", "1/3", "2/3", 0], ["Ac", "1b", 0, 0, 0.5], ["O", "6k", 0.3736, 0, 0.2023]], "relaxed_in": "r²SCAN", "starting_structure": "a calculated one from the Alexandria database"}, "ground_state": {"method": "r²SCAN", "program": "dft", "energy_above_hull_meV_per_atom": 65, "magnetic_order": "antiferromagnetic"}, "notes_on_the_results": {"notes": ["Every transition is moved up by 0.31 eV, which makes the least direct gap 0.52 eV, as in HSE06. The band gap in HSE06 is 0.47 eV, and without phonons nothing is absorbed between the two.", "The transition across r²SCAN's least direct gap is weak: its Kane energy 2|p|²/m is 0.08 eV, as a mean over polarisations (0.12 across c and 0.00 along c). No transition at that point up to 3.0 eV higher has a mean Kane energy of 1 eV. But absorption is strong just above that gap, so the transition across the least direct gap doesn't describe the edge.", "The polarisations' onsets lie close together: their spread, from where one reaches 1 per μm to where all do, is 0.01 eV.", "Up to 8 eV, the mean ε₂, smoothed by 0.1 eV, has peaks of 30 at 0.8 eV, 4.4 at 3.1 eV, 8.4 at 5.5 eV and 11 at 6.1 eV.", "Light of 589 nm lies above the direct gap, so the index there is the real part of a complex one, which we haven't tested and which can change fast with the wavelength. The mean index rises by 1.0812 from 656 to 486 nm, for an Abbe number of 0.9, which doesn't count, since the crystal absorbs at or near those wavelengths.", "Sunlight (AM1.5G) offers 66.8 mA/cm² above the band gap of 0.47 eV, of which a film 500 nm thick on a mirror, with no reflection at its front, absorbs 66.0. With only the radiative loss of a perfect absorber with that gap, a film's efficiency would be 13.1%. That is as uncertain as the absorption near the edge.", "The shift exceeds the gap that it corrects, so the strength of the absorption near the edge is uncertain. Where that absorption is strong, the index is uncertain too, even at long wavelengths. In a magnet one shift for all transitions is crude, and those within an ion's own shell, which colour many such crystals, are missing.", "HSE06 can hold up moments and open a false gap in a compound of a 4d or 5d metal that is really a metal, as many ruthenates and molybdates are.", "The remaining notes are on the crystal's structure and ground state.", "Without a U, the gap in r²SCAN of a compound with moments on an open d shell can be several times too narrow."]}, "run_times": {"this_property": ["HSE06 single point with band energies, 4 runs (18 atoms, 32 k-points, spin-polarised): from 51 s (bands at 2 k-points) to 1.8 min (bands at 20 k-points) on 32 vCPUs, summing to 5.2 min.", "PBEsol+U single point, 4 runs (18 atoms, 12 k-points, spin-polarised): 17 to 45 s each on 4 vCPUs (Intel Xeon), summing to 1.9 min.", "PBEsol+U search for the lowest filling of the orbitals (18 atoms, 12 k-points, spin-polarised, light settings): 84 s on 4 vCPUs (Intel Xeon).", "r²SCAN single point with independent-particle optics, 2 runs (18 atoms, 500 k-points, spin-polarised): 41 s (1 k-point for the optics, 66 empty bands) and 17 min (99 empty bands, k·p interpolation between the k-points) on 16 vCPUs.", "Together these used 7.6 vCPU-hours."]}}